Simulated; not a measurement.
{"formula": "HfVP", "space_group": "Pnma", "property": "Bader charges", "method": {"name": "r²SCAN, with Bader's analysis of the density", "program": "our DFT code", "known_error": "In our tests on over 100 crystals, our DFT code's and VASP's mean charges of an element differed by 0.01 e in the median, and by about 0.3 e at most, in perchlorates, where our DFT code's match a calculation with all the electrons."}, "notes": ["A Bader charge is not an oxidation state: in a salt it's usually smaller, and in an alloy it also counts how the atoms share the space.", "Our own script averages the atoms' charges, and gives any maximum of the density on a bond between two like atoms of a non-metal or metalloid to those atoms.", "Electrons between the atoms, as in an electride, count as an atom's unless the density has a maximum there.", "The values leave out spin–orbit coupling."], "values": {"mean_charges_e": {"Hf": 1.37, "V": 0.57, "P": -1.95}, "mean_basin_volumes_Å3": {"Hf": 13.8, "V": 11.7, "P": 19.0}}, "structure": {"cell": {"a": 6.556, "b": 3.468, "c": 7.838}, "sites": [["Hf", "4c", 0.0411, 0.25, 0.1684], ["V", "4c", 0.13, 0.25, 0.5577], ["P", "4c", 0.2601, 0.25, 0.8619]], "relaxed_in": "r²SCAN", "starting_structure": "a calculated one from the Materials Project"}, "ground_state": {"method": "r²SCAN", "program": "our DFT code", "energy_above_hull_meV_per_atom": 0, "magnetic_order": "none"}, "run_times": {"this_property": ["Our DFT code, r²SCAN single point with Bader charges (12 atoms, 480 k-points): 48 s on 4 vCPUs (AMD EPYC)."]}}